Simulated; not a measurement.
{"formula": "Pd4Au2Zn3", "space_group": "C2/m", "property": "electric field gradients and quadrupole couplings", "method": {"name": "r²SCAN", "program": "our DFT code", "known_error": "These runs use's own PAW data, which differ from the ground state's."}, "notes": ["The gradients are for atoms at rest. Vzz is the tensor's principal value of largest size. A coupling is the size of eQVzz/h, for the isotope's tabulated quadrupole moment Q (Stone, IAEA, INDC(NDS)-0833, 2021). A site's number counts its element's sites in the structure's order.", "Spin–orbit coupling is left out, which can move the gradients at and beside Au. In our tests it moved some heavy elements' by next to nothing, and Bi's in Bi₂Se₃ by over half."], "caution": "Some of these results are doubtful; see the notes after them.", "values": {"sites": {"Pd1": {"Vzz_1e21_V_per_m2": 2.61, "asymmetry": 0.14, "isotope": "105Pd", "quadrupole_coupling_size_MHz": 41.7, "highest_NQR_line_MHz": 12.5}, "Pd2": {"Vzz_1e21_V_per_m2": -1.63, "asymmetry": 0.77, "isotope": "105Pd", "quadrupole_coupling_size_MHz": 26.1, "highest_NQR_line_MHz": 7.15}, "Au": {"Vzz_1e21_V_per_m2": -1.99, "asymmetry": 0.37, "Vzz_axis": "at 73° to its shortest bond (to Zn)", "isotope": "197Au", "quadrupole_coupling_size_MHz": 26.3, "highest_NQR_line_MHz": 13.4}, "Zn1": {"Vzz_1e21_V_per_m2": -1.24, "asymmetry": 0.15, "isotope": "67Zn", "quadrupole_coupling_size_MHz": 3.65, "highest_NQR_line_MHz": 1.09}, "Zn2": {"Vzz_1e21_V_per_m2": -1.62, "asymmetry": 0.82, "isotope": "67Zn", "quadrupole_coupling_size_MHz": 4.79, "highest_NQR_line_MHz": 1.31}}}, "structure": {"cell": {"a": 13.568, "b": 2.888, "c": 9.507, "beta": 133.92}, "sites": [["Pd", "4i", 0.0332, 0, 0.3867], ["Pd", "4i", 0.3525, 0, 0.0237], ["Au", "4i", 0.3236, 0, 0.6831], ["Zn", "2a", 0, 0, 0], ["Zn", "4i", 0.3353, 0, 0.2905]], "relaxed_in": "r²SCAN", "starting_structure": "a calculated one from the Alexandria database"}, "ground_state": {"method": "r²SCAN", "program": "our DFT code", "energy_above_hull_meV_per_atom": 60, "magnetic_order": "none"}, "notes_on_the_results": {"notes": ["At Au, a coarser mesh of k-points changes the gradient by 8%.", "By Löwdin's projections in our DFT code, Au's d orbitals hold 9.77 electrons, and dxy + dx²−y² − (dxz + dyz)/2 − dz² is −0.01, with z along the axis of Vzz. These counts move charge from anions to cations, so they compare only between sites with like neighbours, and to about 0.03 electron. A positive imbalance makes Vzz more positive, but uneven p orbitals, which aren't counted, often outweigh it.", "The gradient at Pd1 and Pd2 is what is left of large parts that cancel. In our repeats of gradients over 0.3 × 10²¹ V/m² that passed our other checks, our DFT code's and VASP's sizes differed by over a quarter at 3 of 36 sites of Pd.", "The gradient at Au is less sure than the known error says. Those of linear gold(I) were 11 to 38% too small, and those of square-planar gold(III) up to 1.9 mm/s off, most of all where the measured one is near zero.", "At Pd1, Pd2, Zn1 and Zn2, a coarser mesh of k-points may change the gradient by up to a quarter, or by 0.04 × 10²¹ V/m² where it is small.", "Where the asymmetry is near 1, Vzz's sign and axis say little."]}, "run_times": {"this_property": ["Our DFT code, r²SCAN single point with electric field gradients (9 atoms, 3,000 k-points): 73 s on 16 vCPUs (Intel Xeon).", "Our DFT code, r²SCAN single point with electric field gradients on a coarser k-mesh as a check (9 atoms, 1,536 k-points): 78 s on 4 vCPUs (Intel Xeon).", "Our DFT code, r²SCAN single point (9 atoms, 648 k-points): 17 s on 16 vCPUs (AMD EPYC).", "Together these used 29 vCPU-minutes."]}}